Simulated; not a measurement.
{"formula": "MgZnSi2O6", "space_group": "C2/c", "property": "band gap", "method": {"name": "HSE06, without phonons or spin–orbit coupling, but for the values that name the coupling", "program": "dft"}, "notes": ["Coordinates of k are in the reciprocal axes of the conventional cell."], "values": {"band_gap_eV": 6.01, "gap_type": "indirect", "valence_top_at": "zone-boundary point k = (0.5, 0.5, −0.5)", "conduction_bottom_at": "Γ", "least_direct_gap_eV": 6.21, "least_direct_gap_at": "Γ", "band_gap_with_spin_orbit_eV": 6.01}, "structure": {"cell": {"a": 9.684, "b": 9.083, "c": 5.282, "beta": 110.6}, "sites": [["Mg", "4e", 0, 0.1005, 0.25], ["Zn", "4e", 0, 0.7614, 0.25], ["Si", "8f", 0.1971, 0.4144, 0.2306], ["O", "8f", 0.12, 0.2574, 0.1273], ["O", "8f", 0.1232, 0.0832, 0.65], ["O", "8f", 0.1425, 0.4733, 0.472]], "relaxed_in": "r²SCAN", "starting_structure": "a calculated one from the Alexandria database"}, "ground_state": {"method": "r²SCAN", "program": "dft", "energy_above_hull_meV_per_atom": 5, "band_gap_eV": 4.73, "magnetic_order": "none"}, "notes_on_the_results": {"notes": ["Spin–orbit coupling doesn't change the gap in r²SCAN on this structure, and so is taken not to change HSE06's."], "on_the_method": {"known_error": "In our tests on 19 crystals other than halides to which it gave over 6 eV, HSE06 missed the measured gap, mostly an edge of absorption, by 0.65 eV on average, and was usually too narrow."}}, "run_times": {"this_property": ["HSE06 single point with band energies (20 atoms, 24 k-points, bands at 4 k-points): 25 s on 16 vCPUs (AMD EPYC).", "r²SCAN+SOC single point with band energies (20 atoms, 45 k-points, with a search for the band edges over many further k-points): 15 s on 16 vCPUs (AMD EPYC).", "Together these used 11 vCPU-minutes.", "Of these, the runs added for a study of the band edges with spin–orbit coupling (methods run: r²SCAN+SOC) used 4.0 vCPU-minutes.", "A calculation may also rest on runs that weren't added for it."]}}